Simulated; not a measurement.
{"formula": "MgPt5P", "space_group": "P4/mmm", "property": "surface energy and work function", "of": {"face": "(0 0 1)", "termination": "half a plane of P, with 2 Pt at 1.45 Å beneath it as cut"}, "method": {"name": "r²SCAN on a slab", "program": "dft", "known_error": "In our r²SCAN tests, work functions were 0.2 eV too low on average and up to 0.7 (37 faces of 16 crystals), and five elements' mean surface energies within 21% of measurement; compounds' are untested."}, "notes": ["The surface stress is rough: in our test on one face of a metal, it went from 0.8 to 1.9 N/m with the mesh and the thickness.", "The cut leaves half of one plane on each side, and a face that ends in a whole plane can have very different values.", "The cut breaks 26.2 Pt–P (2.43 Å) and 13.1 Pt–Pt (2.89 Å) bonds per nm², for the two new faces together.", "The slab is bare and stoichiometric. A learned potential (PET-OMat) chose its cut and starting positions, from which r²SCAN relaxed it. A reconstruction may have been missed, and no other thickness was tried.", "The values leave out spin–orbit coupling."], "values": {"surface_energy_J_per_m2": 1.39, "work_function_eV": 5.38, "tensile_surface_stress_averaged_over_directions_N_per_m": 0.7, "outer_atoms_move_out_from_slab_middle_A": {"P": -0.39}}, "structure": {"cell": {"a": 3.909, "c": 6.96}, "sites": [["Mg", "1a", 0, 0, 0], ["Pt", "1c", 0.5, 0.5, 0], ["Pt", "4i", 0, 0.5, 0.2921], ["P", "1d", 0.5, 0.5, 0.5]], "relaxed_in": "r²SCAN", "starting_structure": "a calculated one from the Materials Project", "slab": {"atoms": 28, "thickness_A": 13.9, "surface_cell": {"a": 5.53, "b": 5.53, "gamma": 90.0}}}, "ground_state": {"method": "r²SCAN", "program": "dft", "energy_above_hull_meV_per_atom": 0, "magnetic_order": "none"}, "run_times": {"this_property": ["The learned potential PET-OMat, first guess at the structure, which DFT may not use (7 atoms): 8 s on 4 vCPUs (Intel Xeon).", "The learned potential PET-OMat, screening and relaxations of candidate slabs, 3 runs (at most 112 atoms): from 34 s (1 face) to 2.2 min (13 faces) on 16 vCPUs, summing to 3.5 min.", "r²SCAN relaxation in a fixed cell, 5 runs (cell with vacuum): from 19 s (28 atoms, 49 k-points, 5 steps) to 2.9 min (56 atoms, 30 k-points, 6 steps) on 16 vCPUs (AMD EPYC), summing to 6.1 min.", "r²SCAN single point, 8 runs: from 16 s (14 atoms, 10×10×10 k-mesh) to 2.4 min (56 atoms, 56 k-points, cell with vacuum) on 16 vCPUs (AMD EPYC), summing to 7.4 min.", "r²SCAN single point, 2 runs (7 atoms): 40 s (1,904 k-points) and 55 s (1,960 k-points) on 4 vCPUs (AMD EPYC).", "Together these used 4.6 vCPU-hours.", "These runs were for 5 cuts of its faces together."]}}